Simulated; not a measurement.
{"formula": "Sr3SbBO3", "space_group": "P6_3/mmc", "property": "point defect", "of": {"defect": "Be on B's site"}, "method": {"name": "HSE06 supercell at one k-point, with the atoms held where r²SCAN left them after a search in PBEsol, and corrected for its size", "program": "VASP 6.6.1, with our DFT code for the band gap and the permittivities, and pydefect 0.10.1 for the correction", "known_error": "Only two deep acceptors' levels were checked, which were 0.06 and 0.13 eV deeper than measured; it binds localised holes less deeply than our study in r²SCAN, by up to 2 eV in the widest gaps."}, "notes": ["Charges from +1 to −1 were calculated, in a supercell of 64 atoms whose images lie 10.7 Å apart. There, at one mean-value k-point, away from Γ, VASP relaxed seven defect structures with PBEsol, and then, with r²SCAN, the best at each charge that the defect held. A relaxation stops, often at its first step in the second functional, once it is predicted to gain under 4 meV more in the first or 8 meV in the second, and that gain is counted. One that runs out of steps may have up to 50 meV left. The size correction (after Kumagai and Oba) uses a static permittivity of 10.4 to 11.3 by axis.", "Only the nearest neighbours are listed, so longer bonds may be left out.", "The remaining notes are on the crystal's structure and ground state.", "The gap in r²SCAN is typically 20 to 30% too narrow, by our tests.", "With spin–orbit coupling a gap in r²SCAN is usually too narrow, so it needn't be nearer the real one than the gap without."], "caution": "Some of these results are doubtful; see the notes after them.", "structure": {"cell": {"a": 5.344, "c": 13.673}, "sites": [["Sr", "2b", 0, 0, 0.25], ["Sr", "4f", "1/3", "2/3", 0.6112], ["Sb", "2a", 0, 0, 0], ["B", "2c", "1/3", "2/3", 0.25], ["O", "6h", 0.4829, 0.9658, 0.25]], "relaxed_in": "r²SCAN", "starting_structure": "a calculated one, made by putting other elements into a structure from the Materials Project or the Crystallography Open Database and relaxing it with the learned potential PET-OMat"}, "values": {"host_band_gap_eV": 2.93, "stable_charges": [0, -1], "further_charges_may_be_stable": true, "transition_levels": [{"charges": "0/-1", "above_valence_band_eV": null, "below_conduction_band_eV": null}]}, "ground_state": {"method": "r²SCAN", "program": "our DFT code", "energy_above_hull_meV_per_atom": 0, "magnetic_order": "none"}, "notes_on_the_results": {"notes": ["VASP then ran HSE06 on two of the defect's structures and on the perfect cell, with the atoms held. Those are the states that were stable in r²SCAN or might become so, and the hybrid hasn't tested any other charge. The valence-band top is the perfect cell's highest level, moved by r²SCAN's step from its k-point to the true top, and the gap of 2.9 eV is HSE06's by our DFT code. These values leave out spin–orbit coupling, which narrows the ground state's gap by 0.15 eV.", "As the Fermi level rises through the gap, the defect's charge goes from 0 to −1. (0/−1) isn't settled: at a charge of 0, the study in r²SCAN, with self-interaction taken out, traps its hole, and the hybrid binds it less than that study does, and by under 0.6 eV if at all, on a structure from that study. It isn't known whether the defect can turn positive.", "Counting from the valence-band top, the study from r²SCAN's energies, in the same gap, has (0/−1) at 0.64 eV. That study's energy at a charge of 0 isn't plain r²SCAN's, whose self-interaction tends to spread a carrier. The trapped hole's energy is taken from its orbital, as calculated in the same structure without that carrier.", "At a charge of −1, it has 3 O at 1.53 Å, where B had 3 O at 1.38 Å.", "With self-interaction taken out, the study in r²SCAN traps a hole 0.64 eV from the valence-band top, at a charge of 0. Methods can differ by half an eV or more on such a carrier, even on one structure.", "These further numbers aren't settled. A state at a charge of 0 isn't counted, since a carrier is bound less than in r²SCAN with its self-interaction taken out. If it is counted, then by HSE06's own states, at 0 and −1, (0/−1) lies 0.24 eV above the valence-band top. The energy of so spread a hole depends on the cell. At its one k-point, the perfect crystal's highest filled level lies 0.05 eV below the valence-band top, and the hole gains up to 0.10 eV by exchange with itself.", "No starting structure put a second hole into the first one's distortion, so a state with two may lie lower than any here, which would deepen its level or add one.", "HSE06 often makes so wide a gap too narrow, by a few tenths of an eV or, in the widest, by over 2 eV, so levels may lie further from one edge or both than is given, and one just inside the true gap may be missed."]}, "run_times": {"this_property": ["Our DFT code, r²SCAN single point (16 atoms, 50 k-points): 6 s on 4 vCPUs (AMD EPYC 9R45).", "Our DFT code, HSE06 single point with band energies (16 atoms, 50 k-points, bands at 3 k-points): 56 s on 16 vCPUs (AMD EPYC).", "Our DFT code, r²SCAN single point with band energies (16 atoms, 108 k-points, bands at 4 k-points): 11 s on 4 vCPUs (Intel Xeon Platinum 8375C).", "Our DFT code, r²SCAN DFPT Γ-point phonons, permittivity and Born charges with their ground state (16 atoms, 50 k-points, further k-points of its own for the field's response): 5.2 min on 4 vCPUs (Intel Xeon Platinum 8175M).", "pydefect, finite-size charge corrections, 11 runs: 2 to 4 s each on 4 vCPUs, summing to 28 s.", "Its runs, timed or not, include those on the perfect crystal, and the semilocal search for the defect's structures."]}}